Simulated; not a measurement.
{"material": "Ca2Rh5B4", "space_group": "Fmmm (69)", "method": "Plane-wave PAW DFT in our DFT code, on a perfect, fully ordered crystal, which may really be disordered, or stable only at another pressure or temperature. The main method, r²SCAN, relaxed it at 0 K within its space group, and searched its primitive cell for a lower electronic or magnetic state. Its Fermi surface is in r²SCAN, PBEsol, LAK (the meta-GGA of Lebeda, Aschebrock and Kümmel), HSE06 and r²SCAN with spin–orbit coupling, all from that structure and any moments, with no further search. Spin–orbit coupling is left out unless it's named. The interpolated bands were cut into sheets at a row of energies, for a thermal mean at 295 K, and Chambers's formula was summed over the electrons' semiclassical orbits on them, without magnetic breakdown. Except in any section on phonons, the scattering isn't calculated. Every state is assumed to have either the same mean free path λ or the same relaxation time, whose size then cancels from the weak-field Hall coefficient. In r²SCAN, PBEsol, LAK, HSE06 and r²SCAN with spin–orbit coupling the sheets are the program's coarser ones, since the run with the usual ones failed. The Hall tensors for assumed scattering in r²SCAN, PBEsol, LAK, HSE06 and r²SCAN with spin–orbit coupling, at 295 K, and any bands' parts of them, come instead from further runs, in which our own code summed the weak-field limit of Chambers's formula over the sheets' triangles, with no orbits. Those sheets were cut at the usual accuracy, though in PBEsol, LAK, HSE06 and r²SCAN with spin–orbit coupling without the program's optional refinement.", "definitions": "The Hall tensor R is that of E = (R B) × J, and is negative for electrons. Its mean is a third of its trace. The Hall density is 1/|eR|, from that mean, and counts the carriers only for a single round pocket. ρλ is the resistivity times an equal path, and its mean is that of the mean conductivity. The Hall mobility is the size of the mean R over the mean resistivity, so in an anisotropic metal it mixes directions. It's left out where the anisotropy is extreme, or puts it above the mobility for every choice of axes. The ballistic conductance is per area of the named plane. x lies along a, y in the plane of a and b, and z at right angles to both.", "tests": "Our tests, as shares of a Hall tensor's largest component (or of 0.5e-10 m³/C, if that is more), for assumed scattering: in the main method, finer meshes and sheets moved about 4,000 metals' tensors at 0 K by a median 0.3%, about one in 100 by over 10%, and the worst by 56%. Our own sum over the triangles stands in for the orbits where the usual sheets failed, where ρλ differs over tenfold between directions, or where the tensors at 0 and 295 K lie very far apart. In PBEsol, VASP with BoltzTraP2 repeated 131 cells of up to 8 atoms within a median 2.5% for equal paths and 5% for equal times, though a tenth were over about 20% off, and the worst 73%. The finer settings moved the mean transverse magnetoresistance at 100 T nm by a median 0.3% of itself and up to 20%, where it's over 0.001%. HSE06's k-mesh is twice as coarse as the others', and neither it nor the phonons' meshes were tested.", "lab_check": "Our Hall coefficients missed their lab check, which was fixed beforehand for equal paths. In 15 nonmagnetic compounds at room temperature, two of them silicides and none an aluminide, the main method's differed from the measured ones by a median 59%, with one sign wrong, and 5 of 14 elements' signs were wrong too. For equal times the compounds' differed by 57%, with no sign wrong. With the phonons' own scattering they differed by 39%, with no sign wrong, in the 14 that gave a value. Most of the measurements are of films or were read off figures, and three doubtful ones were left out. Other studies of three of our worst misses, which we looked for only afterwards, differ from those used by up to tenfold and lie nearer to ours, so these figures may overstate our errors up to twofold.", "series": ["Crystals in Fmmm with 4 B, 1+2+2 Rh and 2 X in the primitive cell: Hall coefficients"], "with_the_phonons'_scattering": "Its phonons weren't calculated, so its stability is unchecked too.", "Hall_coefficient_at_295_K_for_assumed_scattering_1e-10_m3_C": {"r²SCAN": {"equal_mean_free_paths": {"field along a": 1.5, "field along b": 6.51, "field along c": 6.22, "mean": 4.74}, "equal_relaxation_times": {"field along a": 3.89, "field along b": 6.52, "field along c": 4.68, "mean": 5.03}}, "PBEsol": {"equal_mean_free_paths": {"field along a": 1.23, "field along b": 6.53, "field along c": 6.29, "mean": 4.68}, "equal_relaxation_times": {"field along a": 3.9, "field along b": 6.62, "field along c": 4.83, "mean": 5.12}}, "LAK": {"equal_mean_free_paths": {"field along a": 2.08, "field along b": 7.16, "field along c": 6.1, "mean": 5.11}, "equal_relaxation_times": {"field along a": 3.84, "field along b": 6.88, "field along c": 4.62, "mean": 5.11}}, "HSE06": {"equal_mean_free_paths": {"field along a": 1.53, "field along b": 7.07, "field along c": 5.04, "mean": 4.54}, "equal_relaxation_times": {"field along a": 3.39, "field along b": 7.59, "field along c": 3.94, "mean": 4.97}}, "r²SCAN with spin–orbit coupling": {"equal_mean_free_paths": {"field along a": 1.49, "field along b": 6.35, "field along c": 5.64, "mean": 4.49}, "equal_relaxation_times": {"field along a": 3.91, "field along b": 6.8, "field along c": 4.71, "mean": 5.14}}}, "its_mean_for_equal_paths": {"sign": "All 5 methods with a value have it positive, though they share that assumption.", "range_across_methods_1e-10_m3_C": 0.62, "as_percent_of_their_mean_size": 13.0}, "from_that_mean": {"r²SCAN": {"sign": "as of holes", "Hall_density_1e22_per_cm3": 1.32, "Hall_density_per_atom": 0.179, "Hall_mobility_for_each_nm_of_path_cm2_V_s": 2.64}, "PBEsol": {"sign": "as of holes", "Hall_density_1e22_per_cm3": 1.33, "Hall_density_per_atom": 0.181, "Hall_mobility_for_each_nm_of_path_cm2_V_s": 2.61}, "LAK": {"sign": "as of holes", "Hall_density_1e22_per_cm3": 1.22, "Hall_density_per_atom": 0.166, "Hall_mobility_for_each_nm_of_path_cm2_V_s": 2.85}, "HSE06": {"sign": "as of holes", "Hall_density_1e22_per_cm3": 1.37, "Hall_density_per_atom": 0.187, "Hall_mobility_for_each_nm_of_path_cm2_V_s": 2.38}, "r²SCAN with spin–orbit coupling": {"sign": "as of holes", "Hall_density_1e22_per_cm3": 1.39, "Hall_density_per_atom": 0.189, "Hall_mobility_for_each_nm_of_path_cm2_V_s": 2.43}}, "by_band_in_r²SCAN_for_equal_paths": {"about": "The bands near the Fermi level, upwards in energy, but for those with next to no part. Two that a screw axis sticks together on a face of the zone count as one.", "bands": [{"percent_of_the_conductivity": 0.0, "part_of_the_mean_Hall_coefficient_1e-10_m3_C": 0.009}, {"percent_of_the_conductivity": 15.6, "part_of_the_mean_Hall_coefficient_1e-10_m3_C": 2.28}, {"percent_of_the_conductivity": 84.4, "part_of_the_mean_Hall_coefficient_1e-10_m3_C": 2.45}]}, "magnetoresistance": {"about": "The rise of the resistivity in a field, in % and to no finer than 0.001, for equal paths. It depends only on the field times the path. A mean is over fields and currents along x, y and z. These values have no lab check.", "transverse_mean": {"r²SCAN": {"100 T nm": 1.6, "1000 T nm": 38.0}, "PBEsol": {"100 T nm": 1.5, "1000 T nm": 37.0}, "LAK": {"100 T nm": 1.5, "1000 T nm": 38.0}, "HSE06": {"100 T nm": 1.5, "1000 T nm": 38.0}, "r²SCAN with spin–orbit coupling": {"100 T nm": 1.4, "1000 T nm": 37.0}}, "longitudinal_mean": {"r²SCAN": {"100 T nm": 0.83, "1000 T nm": 18.0}, "PBEsol": {"100 T nm": 0.78, "1000 T nm": 17.0}, "LAK": {"100 T nm": 0.85, "1000 T nm": 19.0}, "HSE06": {"100 T nm": 0.84, "1000 T nm": 21.0}, "r²SCAN with spin–orbit coupling": {"100 T nm": 0.7, "1000 T nm": 17.0}}, "in_r²SCAN_at_100_T_nm": {"field along x": {"current along x": 0.54, "current along y": 2.5, "current along z": 1.8}, "field along y": {"current along x": 0.83, "current along y": 1.1, "current along z": 1.7}, "field along z": {"current along x": 0.77, "current along y": 2.0, "current along z": 0.83}}}, "Fermi_surface": {"r²SCAN": {"rho_lambda_1e-16_ohm_m2": {"along a": 18.0, "along b": 19.6, "along c": 16.5, "mean": 17.9}, "mean_speed_1e5_m_s": 4.53, "ballistic_conductance_1e15_S_m2": {"(001)": 0.426, "(100)": 0.414, "(010)": 0.376, "(110)": 0.413, "(101)": 0.418, "(011)": 0.422, "(111)": 0.418}}, "PBEsol": {"rho_lambda_1e-16_ohm_m2": {"along a": 17.9, "along b": 19.4, "along c": 16.8, "mean": 17.9}, "mean_speed_1e5_m_s": 4.33, "ballistic_conductance_1e15_S_m2": {"(001)": 0.423, "(100)": 0.418, "(010)": 0.38, "(110)": 0.416, "(101)": 0.418, "(011)": 0.421, "(111)": 0.419}}, "LAK": {"rho_lambda_1e-16_ohm_m2": {"along a": 18.3, "along b": 20.0, "along c": 16.0, "mean": 18.0}, "mean_speed_1e5_m_s": 4.59, "ballistic_conductance_1e15_S_m2": {"(001)": 0.432, "(100)": 0.408, "(010)": 0.368, "(110)": 0.407, "(101)": 0.416, "(011)": 0.423, "(111)": 0.416}}, "HSE06": {"rho_lambda_1e-16_ohm_m2": {"along a": 20.0, "along b": 21.5, "along c": 16.6, "mean": 19.1}, "mean_speed_1e5_m_s": 5.35, "ballistic_conductance_1e15_S_m2": {"(001)": 0.409, "(100)": 0.373, "(010)": 0.341, "(110)": 0.372, "(101)": 0.39, "(011)": 0.399, "(111)": 0.388}}, "r²SCAN with spin–orbit coupling": {"rho_lambda_1e-16_ohm_m2": {"along a": 18.2, "along b": 20.7, "along c": 16.8, "mean": 18.5}, "mean_speed_1e5_m_s": 4.39, "ballistic_conductance_1e15_S_m2": {"(001)": 0.414, "(100)": 0.408, "(010)": 0.359, "(110)": 0.403, "(101)": 0.41, "(011)": 0.408, "(111)": 0.408}}}, "at_0_K": {"Hall_coefficient_1e-10_m3_C": {"r²SCAN": {"equal_mean_free_paths": {"field along a": 0.644, "field along b": 5.94, "field along c": 5.92, "mean": 4.17}, "equal_relaxation_times": {"field along a": 3.61, "field along b": 6.41, "field along c": 4.53, "mean": 4.85}}}, "largest_change_of_a_component_with_finer_meshes_and_sheets_in_r²SCAN": {"equal_mean_free_paths": {"1e-10_m3_C": 0.051, "percent_of_the_largest_component": 0.9}, "equal_relaxation_times": {"1e-10_m3_C": 0.026, "percent_of_the_largest_component": 0.4}}}, "copper_calculated_likewise": {"Hall_coefficient_at_295_K_1e-10_m3_C": {"with_the_phonons'_scattering": {"r²SCAN": -0.399, "PBEsol": -0.389, "RPBE": -0.477}, "equal_mean_free_paths": {"r²SCAN": -0.357, "PBEsol": -0.358, "LAK": -0.35, "HSE06": -0.375}, "equal_relaxation_times": {"r²SCAN": -0.452, "PBEsol": -0.453, "LAK": -0.444, "HSE06": -0.472}}, "transverse_magnetoresistance_at_100_T_nm_percent": {"r²SCAN": 0.027, "PBEsol": 0.027, "LAK": 0.027, "HSE06": 0.028}}, "structure_in_r²SCAN": {"conventional_cell": {"lengths_A": [5.4702, 9.7739, 11.1994], "angles_deg": [90.0, 90.0, 90.0]}, "primitive_vectors_A": [[0.0, 4.8869, 5.5997], [2.7351, 0.0, 5.5997], [2.7351, 4.8869, 0.0]], "fractional_sites": [["Ca", 0.3573, 0.3573, 0.6427], ["Ca", 0.6427, 0.6427, 0.3573], ["Rh", 0.0, 0.0, 0.0], ["Rh", 0.0, 0.0, 0.5], ["Rh", 0.5, 0.5, 0.0], ["Rh", 0.25, 0.25, 0.25], ["Rh", 0.75, 0.75, 0.75], ["B", 0.2915, 0.9693, 0.0307], ["B", 0.9693, 0.2915, 0.7085], ["B", 0.0307, 0.7085, 0.2915], ["B", 0.7085, 0.0307, 0.9693]]}, "run_times": ["r²SCAN relaxation of the crystal, with a search for lower electronic states, in our DFT code (11 atoms): 352 s on 32 vCPUs (Intel Xeon).", "r²SCAN Fermi sheets at 295 K, with their orbits in a magnetic field, in our DFT code, in which at least one calculation stopped for want of memory: 127 s on 16 vCPUs (AMD EPYC 9755).", "r²SCAN Fermi sheets at 295 K, with their orbits in a magnetic field, in our DFT code (11 atoms): 265 s on 16 vCPUs (Intel Xeon).", "r²SCAN Fermi sheets at 0 K, with their orbits in a magnetic field, in our DFT code, 2 runs (11 atoms): 89 to 140 s each on 16 vCPUs (Intel Xeon).", "PBEsol Fermi sheets at 295 K, with their orbits in a magnetic field, in our DFT code, in which at least one calculation stopped for want of memory: 109 s on 16 vCPUs (Intel Xeon).", "PBEsol Fermi sheets at 295 K, with their orbits in a magnetic field, in our DFT code (11 atoms): 48 s on 16 vCPUs (AMD EPYC 9R45).", "LAK Fermi sheets at 295 K, with their orbits in a magnetic field, in our DFT code, in which at least one calculation stopped for want of memory: 93 s on 16 vCPUs (AMD EPYC).", "LAK Fermi sheets at 295 K, with their orbits in a magnetic field, in our DFT code (11 atoms): 130 s on 16 vCPUs (AMD EPYC 9755).", "HSE06 Fermi sheets at 295 K, with their orbits in a magnetic field, in our DFT code, in which at least one calculation stopped for want of memory: 222 s on 16 vCPUs (AMD EPYC).", "HSE06 Fermi sheets at 295 K, with their orbits in a magnetic field, in our DFT code (11 atoms): 113 s on 16 vCPUs (Intel Xeon).", "r²SCAN with spin–orbit coupling Fermi sheets at 295 K, with their orbits in a magnetic field, in our DFT code, in which at least one calculation stopped for want of memory: 312 s on 16 vCPUs (AMD EPYC 9755).", "r²SCAN with spin–orbit coupling Fermi sheets at 295 K, with their orbits in a magnetic field, in our DFT code (11 atoms): 213 s on 16 vCPUs (Intel Xeon).", "r²SCAN Fermi sheets at 295 K, for the sum over their triangles, in our DFT code (11 atoms): 706 s on 16 vCPUs (Intel Xeon).", "PBEsol Fermi sheets at 295 K, for the sum over their triangles, in our DFT code (11 atoms): 43 s on 16 vCPUs (Intel Xeon).", "LAK Fermi sheets at 295 K, for the sum over their triangles, in our DFT code (11 atoms): 51 s on 16 vCPUs (AMD EPYC).", "HSE06 Fermi sheets at 295 K, for the sum over their triangles, in our DFT code (11 atoms): 307 s on 16 vCPUs (Intel Xeon).", "r²SCAN with spin–orbit coupling Fermi sheets at 295 K, for the sum over their triangles, in our DFT code (11 atoms): 190 s on 16 vCPUs (Intel Xeon)."]}